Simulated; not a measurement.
{"formula": "Cr3Co2N", "space_group": "P4_132", "property": "Bader charges", "method": {"name": "r²SCAN, with Bader's analysis of the density", "program": "our DFT code", "known_error": "In our tests on over 100 crystals, our DFT code's and VASP's mean charges of an element differed by 0.01 e in the median, and by about 0.3 e at most, in perchlorates, where our DFT code's match a calculation with all the electrons."}, "notes": ["A Bader charge is not an oxidation state: in a salt it's usually smaller, and in an alloy it also counts how the atoms share the space.", "Our own script averages the atoms' charges, and gives any maximum of the density on a bond between two like atoms of a non-metal or metalloid to those atoms.", "Electrons between the atoms, as in an electride, count as an atom's unless the density has a maximum there.", "The remaining notes are on the crystal's structure and ground state.", "r²SCAN can give a metal moments that are too large, or that the real one lacks, and can choose the wrong order.", "r²SCAN puts the magnetic metals Cr, Fe and Co too low in energy beside many of their compounds, so this crystal's energy above the hull may be too high."], "caution": "The crystal's structure or ground state is in some doubt; see the notes after the results.", "values": {"mean_charges_e": {"Cr": 0.86, "Co": -0.49, "N": -1.6}, "mean_basin_volumes_Å3": {"Cr": 9.9, "Co": 13.1, "N": 9.1}}, "structure": {"cell": {"a": 6.387}, "sites": [["Cr", "12d", 0.125, 0.2109, 0.4609], ["Co", "8c", 0.0747, 0.0747, 0.0747], ["N", "4a", 0.375, 0.375, 0.375]], "relaxed_in": "r²SCAN", "starting_structure": "a calculated one from the Alexandria database"}, "ground_state": {"method": "r²SCAN", "program": "our DFT code", "energy_above_hull_meV_per_atom": 152, "magnetic_order": "ferrimagnetic"}, "notes_on_the_results": {"notes": ["The remaining notes are on the crystal's structure and ground state.", "A non-collinear magnetic order, of which none was calculated, is likely to be lower.", "In its magnetic order, a distortion strains the crystal by up to 0.3% and shifts atoms by up to 0.04 Å, which is averaged out in the structure that is given."]}, "run_times": {"this_property": ["Our DFT code, r²SCAN single point with Bader charges (24 atoms, 320 k-points, spin-polarised): 2.0 min on 16 vCPUs (AMD EPYC)."]}}